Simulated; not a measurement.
{"material": "A free film of tetragonal (P4₂/nmc) Hf0.5Zr0.5O2 with (112) faces, 8 layers of cations thick, at its crystal's own lattice, with 3 × (H2O taken up) on each face of the cell", "series": ["A free film of tetragonal (P4₂/nmc) Hf0.5Zr0.5O2 with (112) faces, 8 layers of cations thick, at its crystal's own lattice, with both faces ended alike. What changes is the ending.", "A free film of a compound in the phase tetragonal (P4₂/nmc) with (112) faces, 8 layers of cations thick, at its crystal's own lattice, with 3 × (H2O taken up) on each face of the cell. What changes is the compound.", "A free film of Hf0.5Zr0.5O2 with faces that come from the fluorite cube's {110}, 8 layers of cations thick, at its crystal's own lattice, with 3 × (H2O taken up) on each face of the cell. What changes is the phase and its face.", "A free film of tetragonal (P4₂/nmc) Hf0.5Zr0.5O2 with (112) faces, 8 layers of cations thick, at its crystal's own lattice, with n × (H2O taken up) on each face of the cell. What changes is the number n."], "method": "Plane-wave PAW DFT in VASP 6.6.1, with static nuclei and a 600 eV cutoff, on a neutral periodic film of Hf8Zr8O38H12 with 14 Å of vacuum and a dipole correction. It was cut from the crystal's r²SCAN+rVV10 structure (indexed on a cell of 3.580, 3.580 and 5.181 Å at 90.0°, 90.0° and 90.0°), with a face of 5.062 × 7.243 Å at 90.0°. Hf and Zr fill alternate planes, which cross the film. Energies are on a 2×1 k-mesh that is shifted off Γ. Levels are on a 2×2 one with Γ, which can miss a band's edge, and so are HSE06's energies, as differences from r²SCAN+rVV10's. One-shot HSE06 is HSE06's energy and levels on r²SCAN+rVV10's orbitals, without self-consistency. There is no vibrational energy, substrate or electrode. The learned potential PET-MAD, with an electrostatic term of ours, relaxed 664 arrangements of a face on 1 cut of the crystal, with the inside held, and then 48 whole films. It also relaxed 10 starts made from the forms that like films take at another thickness or strain, in a smaller cell or in a like compound, or from its own with Hf and Zr exchanged. With steps from PET-MAD, r²SCAN+rVV10 relaxed 5 structures, and this is the lowest that keeps the phase. The others ended +0.10, +0.25, -1.23 and -1.26 eV from it. One that only DFT keeps may have little or no barrier against leaving its phase. No larger cell was searched, and no other phase unless this film or a like one fell into it. Every atom was free, with no symmetry. The other functionals' values are single points on that structure and on its crystal's. By our own marks, a film keeps its phase if at most a twentieth of its middle layers' bonds break, as few are new, and as vectors they lie within 0.3 Å of the crystal's on average, and keep 40% of the differences between their lengths. A bond that moves by over 1.2 Å counts as broken.", "known_errors": ["r²SCAN+rVV10's adsorption energies of water, with no vibrations, against 10 heats measured on oxides' powders: 39% off on average (our mark is 25%), and 10 are too large in size; the changes between them are 59% off (mark 50%), and 26 of 33 go the right way. This missed our marks.", "r²SCAN+rVV10's adsorption energies of water and ammonia, with no vibrations, against 6 from thermal desorption off single faces of TiO2 and MgO: 24% off on average (our mark is 25%), and 5 are too large in size; the changes between them are 40% off (mark 50%), and 6 of 6 go the right way. This met our marks.", "r²SCAN+rVV10's surface energies with water, against 7 measured on powders: 62% off on average (our mark is 25%), and 0 are too large in size; the changes between them are 92% off (mark 50%), and 13 of 17 go the right way. This missed our marks.", "The crystals' ionisation energies in HSE06, one-shot or self-consistent, against 9 from photoemission on oxides and GaN: 7% off on average (our mark is 10%), and 3 are too large in size; the changes between them are 71% off (mark 50%), and 24 of 27 go the right way. This missed our marks.", "A search with twice the effort, from another seed, found a lower form, by over 0.02 J/m², in 3 of 34 films with an ending or moved ions that keep their phase. The largest gain was 0.09 J/m², or 8% of their mean surface energy.", "The records give the forms so found, but a film with no such start may have missed as much.", "With hydrogen on the faces, the levels depend on which of several nearly tied arrangements is lowest. In 33 of our first 94 watered films with several forms, those within 0.1 eV of each other differed by over 0.5 eV in the vacuum's step, and by up to 1.9 eV, or 30% of an ionisation energy.", "In PBEsol, Quantum ESPRESSO's energies for each area differ from VASP's by 1.1% on average, in 82 of our bare films.", "On average over the 306 of our bare Hf0.5Zr0.5O2 films that had both, one-shot HSE06 differs from self-consistent HSE06 by 0.2% in the energy for each area, +0.05 eV (+0.6%) in the ionisation energy and +0.13 eV (+2.4%) in the gap."], "doubts": ["Some of these results are doubtful; see the notes after them."], "thickness_at_the_crystal's_density_nm": 1.45, "r²SCAN+rVV10_phase": "Of the 96 bonds that its middle has as cut, it has broken 4, and it has made 0 new. As vectors they lie 0.15 Å from the crystal's, and have 117% of the differences between their lengths. The coordination there is 6.3. So it keeps its phase. It is only metastable, as another film that was found lies 1.26 eV a cell (79 meV per cation) lower in r²SCAN+rVV10, at the same lattice. Of the 96 bonds that that one's middle has as cut, it has broken 12, and it has made 0 new. As vectors they lie 0.52 Å from the crystal's, and have 124% of the differences between their lengths. The coordination there is 6.8. So it has left its phase, as it was cut. Of the compound's crystals that we calculated, each turned and strained to fit, the nearest to its middle is polar orthorhombic (Pca2₁), with the atoms a root-mean-square 0.04 Å off, and the next is tetragonal (P4₂/nmc), at 0.39 Å.", "energies": {"about": "The film's energy over that of its crystal and the gases, for the area of its two faces, so it's their mean. The cell takes up 6 H2O, as free molecules at 0 K.", "surface_energy_J_per_m2": {"r²SCAN+rVV10": -0.238, "r²SCAN": -0.331, "PBEsol": -0.328, "LDA": -0.512, "one-shot HSE06": -0.277}, "the_compound's_usual_phase": "monoclinic (P2₁/c)", "the_film's_energy_over_that_phase's_crystal_and_the_gases_meV_per_cation": {"r²SCAN+rVV10": 26.7, "r²SCAN": 19.3, "PBEsol": 12.7, "LDA": -61.9, "one-shot HSE06": 46.8}, "its_own_crystal's_part_of_that_meV_per_cation": {"r²SCAN+rVV10": 94.9, "r²SCAN": 114.1, "PBEsol": 106.6, "LDA": 84.7, "one-shot HSE06": 125.9}, "coverage": "8.18 × (H2O taken up) per nm²", "energy_of_the_change_from_the_bare_film_eV": {"for": "each (H2O taken up)", "r²SCAN+rVV10": -1.535, "r²SCAN": -1.416, "PBEsol": -1.331, "LDA": -1.638, "one-shot HSE06": -1.272, "methods_agree_on_the_sign": "yes"}}, "r²SCAN+rVV10_stress": {"about": "The film's stress beyond its crystal's, as the mean of its two faces. It's positive where a face would shrink, and x is along the cell's first axis.", "surface_stress_N_per_m": {"xx": -1.38, "yy": 1.09, "xy": -0.03}}, "levels_eV": {"the_top's_vacuum_over_the_bottom's": {"r²SCAN+rVV10": 0.01, "r²SCAN": 0.01, "PBEsol": 0.01, "LDA": 0.01}, "about_the_edges": "Against the vacuum beside each face. The film's own edges are its last filled and first empty levels, wherever in the film they lie. The crystal's edges are those of the bulk, placed by the mean potential at the middle layers' cations, so they leave out surface states and confinement.", "the_film's_own_edges": {"r²SCAN+rVV10": {"top": {"ionisation_energy": 7.27, "electron_affinity": 2.22}, "bottom": {"ionisation_energy": 7.26, "electron_affinity": 2.21}, "gap": 5.05}, "one-shot HSE06": {"top": {"ionisation_energy": 8.0, "electron_affinity": 1.7}, "bottom": {"ionisation_energy": 7.99, "electron_affinity": 1.7}, "gap": 6.29}}, "the_crystal's_edges": {"r²SCAN+rVV10": {"top": {"ionisation_energy": 7.2, "electron_affinity": 2.38}, "bottom": {"ionisation_energy": 7.19, "electron_affinity": 2.37}, "gap": 4.82}, "one-shot HSE06": {"top": {"ionisation_energy": 7.9, "electron_affinity": 1.86}, "bottom": {"ionisation_energy": 7.89, "electron_affinity": 1.86}, "gap": 6.04}}}, "r²SCAN+rVV10_structure": {"about": "Coordinations are Hoppe's effective ones, with their weighted bond lengths. An anion's charge is Bader's, with its hydrogens'. A face's anions are those down to 1.2 Å under its outer layer of cations.", "space_group_within_0.05_A": "P2_1", "its_cut_leaves_two_like_faces": true, "the_crystal": {"coordination": 6.7, "bond_A": 2.15, "bader_charge_e": 2.68, "anions": ["8 O on 4 cations at 2.22 Å, -1.34 e"]}, "layers_of_cations_from_the_top": {"coordination": [5.9, 6.2, 6.3, 6.3, 6.3, 6.3, 6.2, 5.9], "bond_A": [2.087, 2.126, 2.132, 2.135, 2.134, 2.132, 2.126, 2.087], "bader_charge_e": [2.68, 2.68, 2.68, 2.68, 2.68, 2.68, 2.68, 2.68]}, "spacings_between_them_A": [1.684, 1.944, 1.787, 1.866, 1.786, 1.946, 1.684], "their_changes_from_the_crystal's_percent": [-7.0, 7.4, -1.3, 3.1, -1.4, 7.5, -7.0], "each_face's_anions_and_any_foreign_ones_inside": {"top": ["2 O on 3 cations at 2.07 Å, -1.31 e", "2 OH on 1 cation at 2.01 Å, -0.67 e", "1 OH on 2 cations at 2.18 Å, -0.69 e", "1 OH on 3 cations at 2.31 Å, -0.70 e", "1 OH2 on 0 cations, -0.00 e"], "bottom": ["2 O on 3 cations at 2.07 Å, -1.31 e", "2 OH on 1 cation at 2.01 Å, -0.67 e", "1 OH on 2 cations at 2.18 Å, -0.70 e", "1 OH on 3 cations at 2.31 Å, -0.70 e", "1 OH2 on 0 cations, -0.00 e"]}, "cell_A": [[5.062, 0.0, 0.0], [0.0, 7.243, 0.0], [0.0, 0.0, 31.9]], "fractional_positions": {"H": "0.1496 0.3938 0.7805; 0.6470 0.6826 0.7777; 0.6882 0.4738 0.7772; 0.9139 0.9686 0.7728; 0.3756 0.5905 0.7353; 0.5846 0.1286 0.7341; 0.0829 0.2544 0.2660; 0.8735 0.7925 0.2647; 0.4116 0.4140 0.2273; 0.1866 0.9092 0.2228; 0.1450 0.7005 0.2223; 0.6477 0.9894 0.2195", "O": "0.5486 0.5663 0.7796; 0.0150 0.3341 0.7640; 0.8509 0.8704 0.7551; 0.2603 0.6016 0.7099; 0.6206 0.1989 0.7091; 0.1520 0.0694 0.6920; 0.7698 0.5707 0.6908; 0.6910 0.8754 0.6557; 0.2297 0.3665 0.6482; 0.2081 0.7934 0.6397; 0.7298 0.3033 0.6366; 0.2569 0.1009 0.5931; 0.7436 0.6138 0.5930; 0.2465 0.5478 0.5791; 0.7723 0.0532 0.5782; 0.7645 0.3529 0.5352; 0.2772 0.8448 0.5351; 0.2683 0.2934 0.5227; 0.7735 0.7881 0.5225; 0.2721 0.5950 0.4776; 0.7676 0.0896 0.4773; 0.7751 0.5380 0.4651; 0.2635 0.0301 0.4648; 0.2703 0.3299 0.4219; 0.7439 0.8350 0.4210; 0.2406 0.7685 0.4071; 0.7546 0.2825 0.4069; 0.2276 0.0794 0.3635; 0.7055 0.5899 0.3603; 0.7276 0.0164 0.3518; 0.1883 0.5074 0.3443; 0.2675 0.8123 0.3092; 0.6496 0.3134 0.3081; 0.1183 0.1836 0.2909; 0.7580 0.7812 0.2901; 0.3484 0.5122 0.2450; 0.5130 0.0490 0.2360; 0.0469 0.8169 0.2204", "Zr": "0.9881 0.3380 0.7011; 0.4973 0.5857 0.6436; 0.0131 0.8278 0.5827; 0.5213 0.0722 0.5283; 0.0206 0.3108 0.4719; 0.5115 0.5552 0.4174; 0.9952 0.7970 0.3564; 0.4862 0.0449 0.2990", "Hf": "0.9823 0.8139 0.6970; 0.4552 0.0974 0.6489; 0.9960 0.3205 0.5878; 0.5066 0.5711 0.5302; 0.0055 0.8122 0.4696; 0.4943 0.0629 0.4122; 0.9532 0.2854 0.3511; 0.4800 0.5691 0.3031"}}, "notes_on_the_results": {"doubts": ["Any faces with which it leaves its phase are passed over, so its faces needn't be those that it has at other thicknesses.", "No barrier towards the lower film was calculated, so this one may only rest on a shoulder on the way there.", "Some of its molecules are on no cation, and can turn at little cost, so its levels and the vacuum's step are those of just one of many nearly tied arrangements.", "The bare film leaves this phase, so the energy of the change from it includes that, and is only rough. "]}, "run_times": ["a crystal's r²SCAN+rVV10 relaxation in VASP, with steps from PET-MAD, 5 runs (12 to 24 atoms): 246 to 776 s each on 16 vCPUs (AMD EPYC, Intel Xeon).", "a search of the faces with the learned potential PET-MAD, 5 runs (48 to 66 atoms): 271 to 589 s each on 16 vCPUs (AMD EPYC, Intel Xeon).", "a film's r²SCAN+rVV10 relaxation in VASP, with steps from PET-MAD, 19 runs (48 to 66 atoms): 244 to 2,304 s each on 16 vCPUs (AMD EPYC, Intel Xeon).", "relaxations with the learned potential PET-MAD, 6 runs (48 to 66 atoms): 65 to 166 s each on 8 vCPUs (AMD EPYC, Intel Xeon).", "a film's single points in VASP, in r²SCAN+rVV10, r²SCAN, PBEsol and the LDA, with Bader's charges by critic2, 2 runs (48 to 66 atoms): 567 to 966 s each on 16 vCPUs (AMD EPYC).", "a film's one-shot HSE06 single point in VASP, after one in r²SCAN+rVV10, 2 runs (48 to 66 atoms): 950 to 1,122 s each on 16 vCPUs (AMD EPYC, Intel Xeon).", "a crystal's single points in VASP, in r²SCAN+rVV10, r²SCAN, PBEsol and the LDA, with Bader's charges by critic2 (12 atoms): 160 s on 8 vCPUs (Intel Xeon).", "a crystal's one-shot HSE06 single point in VASP, after one in r²SCAN+rVV10, 3 runs (12 atoms): 203 to 254 s each on 8 vCPUs (AMD EPYC).", "a crystal's single points in VASP, in r²SCAN+rVV10, r²SCAN, PBEsol and the LDA, with Bader's charges by critic2, 2 runs (12 atoms): 192 to 322 s each on 16 vCPUs (AMD EPYC).", "a film's HSE06 single point in VASP, after one in r²SCAN+rVV10 (48 atoms): 4,397 s on 32 vCPUs (AMD EPYC).", "a crystal's HSE06 single point in VASP, after one in r²SCAN+rVV10 (12 atoms): 899 s on 32 vCPUs (AMD EPYC).", "a molecule's r²SCAN+rVV10 relaxation in VASP, and its single points in the other functionals (3 atoms): 457 s on 16 vCPUs (AMD EPYC)."]}